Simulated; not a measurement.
{"formula": "KCoHfS3", "space_group": "P2_1/m", "property": "band gap", "method": {"name": "HSE06, without phonons or spin–orbit coupling, but for the values that name the coupling", "program": "dft", "known_error": "In our tests on 44 magnetic insulators of 3d metals, HSE06 missed the measured gap, mostly an edge of absorption, by 0.7 eV on average, and was usually too wide."}, "notes": ["HSE06 can open a false gap in a magnetic chalcogenide, pnictide or intermetallic compound of V, Cr, Fe, Co or Ni that is really a metal, or make a real gap far too wide: in one of our tests three times the measured one.", "That is with the moments along c, and is only an estimate, since a magnet's band edges may be other states in the two methods.", "Coordinates of k are in the reciprocal axes of the conventional cell.", "The remaining notes are on the crystal's structure and ground state.", "r²SCAN's large moments can open a gap in a chalcogenide or pnictide of Fe, Co or Ni that is really a metal, as FeSe is, though a real gap may also be over twice as wide.", "r²SCAN can choose the wrong magnetic order, or give one to a crystal that really has none."], "values": {"band_gap_eV": 1.24, "gap_type": "indirect", "valence_top_at": "Γ", "conduction_bottom_at": "zone-boundary point k = (0, 0, 0.5)", "least_direct_gap_eV": 1.34, "least_direct_gap_at": "Γ", "band_gap_with_spin_orbit_eV": 1.23}, "structure": {"cell": {"a": 8.479, "b": 3.684, "c": 9.124, "beta": 111.72}, "sites": [["K", "2e", 0.223, 0.25, 0.248], ["Co", "2e", 0.08, 0.25, 0.6032], ["Hf", "2e", 0.6872, 0.25, 0.1642], ["S", "2e", 0.1183, 0.25, 0.8642], ["S", "2e", 0.5333, 0.25, 0.854], ["S", "2e", 0.7853, 0.25, 0.4584]], "relaxed_in": "r²SCAN", "starting_structure": "a calculated one from the Alexandria database"}, "ground_state": {"method": "r²SCAN", "program": "dft", "energy_above_hull_meV_per_atom": 0, "band_gap_eV": 0.68, "band_gap_with_spin_orbit_eV": 0.67, "magnetic_order": "antiferromagnetic"}, "notes_on_the_results": {"notes": ["The gap with spin–orbit coupling is HSE06's, less the 0.01 eV that the coupling takes from the gap in r²SCAN on this structure.", "The remaining notes are on the crystal's structure and ground state.", "Against the structure on which the magnetic orders were first compared, the lowest one's relaxation shifts atoms by up to 0.09 Å."]}, "run_times": {"this_property": ["HSE06 single point with band energies (12 atoms, 36 k-points, bands at 6 k-points, spin-polarised): 70 s on 16 vCPUs (Intel Xeon)."]}}